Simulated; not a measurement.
{"formula": "CrC6O6", "space_group": "Pnma", "property": "formation and cohesive energy", "units": {"formation energy": "eV per atom", "cohesive energy": "eV per atom"}, "notes": ["These energies are for 0 K, without zero-point motion, and without spin–orbit coupling unless their method names it.", "The starting structure is a calculated one from the Materials Project, with 52 atoms in the primitive cell.", "A method without structure_from relaxed the crystal itself. Its time sums all of its runs on this crystal, with any search of magnetic orders. A method with structure_from starts from that ground state, whose runs its time leaves out, and so does one with relaxed_again_from, which then relaxes the crystal by its own method. Runs on elements and free atoms, which many crystals share, are mostly left out too. Machines differ, so like runs' times can differ severalfold. K-points are counted before symmetry."], "caution": "Some of these results are doubtful; see the notes after them.", "calculated": {"learned potentials": [{"method": "PET-OMATPES (a learned potential that was trained on r²SCAN), at its own relaxed structure and not DFT's", "program": "UPET 0.3.1; MACE 0.3.16; ASE 3.30", "notes": ["In our tests against r²SCAN, PET-OMATPES's formation energies were typically 0.2 eV too low for each Cr (with a scatter of 0.15)."], "values": {"formation energy": -0.716}, "vCPU_hours": 0.64, "longest_run": "The learned potentials MACE-MPA-0, PET-MAD, PET-OMat and PET-OMATPES, relaxation in each (52 atoms): 2.0 min on 4 vCPUs (AMD EPYC)"}], "the local density approximation": [{"method": "LDA", "program": "our DFT code", "notes": ["Its PAW files were made for PBE, and in tests two programs' LDA formation energies typically differed by 0.01 eV per atom, and by 0.02 in oxides."], "values": {"formation energy": -0.787}, "vCPU_hours": 0.75, "longest_run": "Our DFT code, LDA relaxation (52 atoms, 12 k-points, 9 steps): 56 s on 16 vCPUs (Intel Xeon)"}], "GGAs": [{"method": "BLYP", "program": "our DFT code", "caution": "Some of these results are doubtful; see the notes after them.", "values": {"formation energy": -0.881}, "vCPU_hours": 4.7, "longest_run": "Our DFT code, BLYP relaxation (52 atoms, 12 k-points, 22 steps): 7.1 min on 16 vCPUs (Intel Xeon)"}, {"method": "PBE", "program": "VASP 6.6.1", "caution": "Some of these results are doubtful; see the notes after them.", "values": {"formation energy": -0.772}}, {"method": "PBE", "program": "our DFT code", "caution": "Some of these results are doubtful; see the notes after them.", "values": {"formation energy": -0.778}, "vCPU_hours": 1.1, "longest_run": "Our DFT code, PBE relaxation (52 atoms, 54 k-points, 2 steps): 49 s on 16 vCPUs (Intel Xeon)"}, {"method": "PBEsol", "program": "our DFT code", "caution": "Some of these results are doubtful; see the notes after them.", "values": {"formation energy": -0.743}, "vCPU_hours": 1.1, "longest_run": "Our DFT code, PBEsol single point (52 atoms, 16 k-points, spin-polarised): 47 s on 16 vCPUs (Intel Xeon)"}, {"method": "PBEsol", "program": "VASP 6.6.1", "caution": "Some of these results are doubtful; see the notes after them.", "values": {"formation energy": -0.738}}, {"method": "revPBE", "program": "our DFT code", "caution": "Some of these results are doubtful; see the notes after them.", "values": {"formation energy": -0.783}, "vCPU_hours": 1.5, "longest_run": "Our DFT code, revPBE relaxation (52 atoms, 12 k-points, 21 steps): 72 s on 16 vCPUs (AMD EPYC)"}, {"method": "RPBE", "program": "our DFT code", "caution": "Some of these results are doubtful; see the notes after them.", "values": {"formation energy": -0.792}, "vCPU_hours": 1.6, "longest_run": "Our DFT code, RPBE single point with band energies (52 atoms, 8 k-points, bands at 46 k-points): 64 s on 16 vCPUs (Intel Xeon)"}], "GGAs with dispersion forces": [{"method": "BEEF-vdW", "program": "VASP 6.6.1", "values": {"formation energy": -0.805}}, {"method": "optB86b-vdW", "program": "VASP 6.6.1", "values": {"formation energy": -0.79}}, {"method": "optB88-vdW", "program": "VASP 6.6.1", "values": {"formation energy": -0.833}}, {"method": "PBE+D3", "program": "our DFT code", "caution": "Some of these results are doubtful; see the notes after them.", "values": {"formation energy": -0.761}, "vCPU_hours": 0.6, "longest_run": "Our DFT code, PBE+D3 relaxation (52 atoms, 54 k-points, 2 steps): 41 s on 16 vCPUs (Intel Xeon)"}, {"method": "rev-vdW-DF2", "program": "VASP 6.6.1", "values": {"formation energy": -0.783}}, {"method": "revPBE+D3", "program": "our DFT code", "caution": "Some of these results are doubtful; see the notes after them.", "values": {"formation energy": -0.732}, "vCPU_hours": 0.63, "longest_run": "Our DFT code, revPBE+D3 single point with band energies (52 atoms, 12 k-points, bands at 11 k-points): 29 s on 16 vCPUs (Intel Xeon)"}, {"method": "rVV10", "program": "VASP 6.6.1", "values": {"formation energy": -0.805}}, {"method": "vdW-DF-cx", "program": "VASP 6.6.1", "values": {"formation energy": -0.769}}, {"method": "vdW-DF2", "program": "VASP 6.6.1", "values": {"formation energy": -0.922}}, {"method": "vdW-DF3-opt2", "program": "VASP 6.6.1", "values": {"formation energy": -0.787}}, {"method": "BEEF-vdW, with its ensemble's spread", "program": "VASP 6.6.1", "relaxed_again_from": "r²SCAN+rVV10", "uncertainty_of_the_calculation": {"formation energy": 0.12}, "values": {"formation energy": -0.805}}], "meta-GGAs": [{"method": "LAK", "program": "VASP 6.6.1", "values": {"formation energy": -0.74}}, {"method": "MS2", "program": "VASP 6.6.1", "values": {"formation energy": -0.72}}, {"method": "revTPSS", "program": "VASP 6.6.1", "notes": ["In our tests this functional took one or more elements, which it isn't run on, to energies that seem too low by over 0.1 eV per atom. A compound could do the same."], "caution": "Some of these results are doubtful; see the notes after them.", "values": {"formation energy": -0.775}}, {"method": "r²SCAN", "program": "our DFT code", "values": {"formation energy": -0.768, "cohesive energy": 5.86}, "vCPU_hours": 0.66, "longest_run": "Our DFT code, r²SCAN single point with band energies (52 atoms, 12 k-points, bands at 48 k-points): 34 s on 16 vCPUs (AMD EPYC)"}, {"method": "r²SCAN", "program": "VASP 6.6.1", "values": {"formation energy": -0.761, "cohesive energy": 5.84}}, {"method": "r²SCAN+D3", "program": "our DFT code", "caution": "Some of these results are doubtful; see the notes after them.", "values": {"formation energy": -0.767}, "vCPU_hours": 0.97, "longest_run": "Our DFT code, r²SCAN+D3 single point with band energies (52 atoms, 16 k-points, bands at 48 k-points): 81 s on 16 vCPUs (AMD EPYC)"}, {"method": "r²SCAN+D4", "program": "our DFT code", "values": {"formation energy": -0.768}, "vCPU_hours": 0.67, "longest_run": "Our DFT code, r²SCAN+D4 single point (52 atoms, 12 k-points, spin-polarised): 54 s on 16 vCPUs (Intel Xeon)"}, {"method": "r²SCAN+rVV10", "program": "our DFT code", "values": {"formation energy": -0.769, "cohesive energy": 5.93}, "vCPU_hours": 1.2, "longest_run": "Our DFT code, r²SCAN+rVV10 single point (52 atoms, 12 k-points, spin-polarised): 52 s on 16 vCPUs (Intel Xeon)"}, {"method": "SCAN", "program": "VASP 6.6.1", "values": {"formation energy": -0.77}}], "hybrid functionals": [{"method": "B3LYP", "program": "our DFT code", "caution": "Some of these results are doubtful; see the notes after them.", "values": {"formation energy": -0.826}, "vCPU_hours": 4.1, "longest_run": "Our DFT code, B3LYP single point (52 atoms, 4 k-points, spin-polarised): 4.7 min on 16 vCPUs (AMD EPYC)"}, {"method": "HSE06", "program": "our DFT code", "caution": "Some of these results are doubtful; see the notes after them.", "values": {"formation energy": -0.701}, "vCPU_hours": 4.4, "longest_run": "Our DFT code, HSE06 single point (52 atoms, 4 k-points, spin-polarised): 6.7 min on 16 vCPUs (Intel Xeon)"}, {"method": "HSE06+D3", "program": "our DFT code", "caution": "Some of these results are doubtful; see the notes after them.", "values": {"formation energy": -0.685}, "vCPU_hours": 3.6, "longest_run": "Our DFT code, HSE06+D3 single point (52 atoms, 4 k-points, spin-polarised): 2.8 min on 16 vCPUs (Intel Xeon)"}, {"method": "HSEsol", "program": "our DFT code", "values": {"formation energy": -0.693}, "vCPU_hours": 17, "longest_run": "Our DFT code, HSEsol relaxation (52 atoms, 4 k-points, 12 steps): 43 min on 16 vCPUs (Intel Xeon)"}, {"method": "PBE0", "program": "our DFT code", "caution": "Some of these results are doubtful; see the notes after them.", "values": {"formation energy": -0.702}, "vCPU_hours": 3.1, "longest_run": "Our DFT code, PBE0 single point (52 atoms, 4 k-points, spin-polarised): 3.9 min on 16 vCPUs (AMD EPYC)"}, {"method": "r²SCAN0", "program": "our DFT code", "values": {"formation energy": -0.676}, "vCPU_hours": 3.1, "longest_run": "Our DFT code, r²SCAN0 single point (52 atoms, 4 k-points, spin-polarised): 3.8 min on 16 vCPUs (AMD EPYC)"}, {"method": "r²SCANh", "program": "our DFT code", "values": {"formation energy": -0.734}, "vCPU_hours": 3.2, "longest_run": "Our DFT code, r²SCANh single point (52 atoms, 4 k-points, spin-polarised): 3.4 min on 16 vCPUs (AMD EPYC)"}], "quantum Monte Carlo and coupled clusters": [{"method": "diffusion Monte Carlo", "program": "QMCPACK 4.4.0; Quantum ESPRESSO 7.5", "structure_from": "r²SCAN+rVV10", "uncertainty_of_the_calculation": {"cohesive energy": 0.07}, "notes": ["In our tests, compounds of V, Cr and Fe were bound too weakly, by up to 2.4 eV for each such atom, so the cohesive energy of CrC₆O₆ may be up to 0.18 eV per atom too low, beyond its error."], "values": {"cohesive energy": 5.67}}]}, "without_a_value": [{"methods": ["AM05 in VASP", "r²SCAN in ABINIT"], "why": "It gave no result. It was stopped before it finished."}, {"methods": ["PBE+U in our DFT code"], "why": "It ran, and gave no value of this that we count."}, {"methods": ["r²SCAN-L in VASP"], "why": "Our set-up doesn't run it."}, {"methods": ["OFR2 in VASP"], "why": "Our set-up doesn't run it."}, {"methods": ["AFQMC on cohesion"], "why": "Our set-up doesn't run it: Its cell has over 96 electrons to be walked, which is too many for the memory that a run is given here, in the larger basis that a cohesive energy needs."}, {"methods": ["the RPA on formation and cohesion"], "why": "Our set-up doesn't run it: For the cell of this crystal, with 52 atoms in 806 Å³, one of the RPA's runs could outlast the 20 hours on 32 vCPUs that a run is given here. The time also goes by a cell's electrons and its symmetry."}], "notes_on_the_results": {"notes_on_several_methods": [{"methods": ["BLYP", "revPBE", "RPBE", "revTPSS", "B3LYP"], "note": "Its relaxation moved far from the starting structure, so its bonding may differ from the real crystal's."}, {"methods": ["BLYP", "PBE", "PBEsol", "revPBE", "RPBE", "revTPSS", "B3LYP", "HSE06", "PBE0"], "note": "Its layers, chains or molecules are all but unbound in this functional, so its volume probably depends on where the relaxation stopped."}, {"methods": ["PBE+D3", "revPBE+D3", "r²SCAN+D3", "HSE06+D3"], "note": "D3's coefficients change steeply with this crystal's size, which may have given it a false cell, energy, modulus or magnetic order."}]}}